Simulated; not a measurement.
{"formula": "Nb2ZnIn", "space_group": "I4/mmm", "property": "Bader charges", "method": {"name": "r²SCAN, with Bader's analysis of the density", "program": "our DFT code", "known_error": "In our tests on over 100 crystals, our DFT code's and VASP's mean charges of an element differed by 0.01 e in the median, and by about 0.3 e at most, in perchlorates, where our DFT code's match a calculation with all the electrons."}, "notes": ["A Bader charge is not an oxidation state: in a salt it's usually smaller, and in an alloy it also counts how the atoms share the space.", "Our own script averages the atoms' charges, and gives any maximum of the density on a bond between two like atoms of a non-metal or metalloid to those atoms.", "Electrons between the atoms, as in an electride, count as an atom's unless the density has a maximum there."], "values": {"mean_charges_e": {"Nb": 0.47, "Zn": -0.45, "In": -0.49}, "mean_basin_volumes_Å3": {"Nb": 17.1, "Zn": 16.1, "In": 20.3}}, "structure": {"cell": {"a": 3.999, "c": 8.843}, "sites": [["Nb", "4d", 0, 0.5, 0.25], ["Zn", "2a", 0, 0, 0], ["In", "2b", 0, 0, 0.5]], "relaxed_in": "r²SCAN", "starting_structure": "a calculated one from the Alexandria database"}, "ground_state": {"method": "r²SCAN", "program": "our DFT code", "energy_above_hull_meV_per_atom": 48, "magnetic_order": "none"}, "run_times": {"this_property": ["Our DFT code, r²SCAN single point with Bader charges (4 atoms, 3,200 k-points): 19 s on 4 vCPUs (AMD EPYC)."]}}